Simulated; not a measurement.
{"formula": "C8H24FeGe4N2S10", "space_group": "I-4", "property": "relaxed structure and formation energy", "method": {"name": "r²SCAN+rVV10", "program": "dft", "known_error": "On molecular and organic crystals with hydrogen in our tests, none with a Hubbard U, it put 14 formation energies 0.1 eV per atom below their measured enthalpies, and made volumes 5% too small, on average. Its competing phases and elements may have used one too. Put on one zero, their energies agreed within 0.13 meV per atom in nine of ten, but about one magnetic run in fifty ended in another state."}, "notes": ["The hull is built from a list of measured and predicted phases of these elements, in the same method. Most of those were relaxed by a learned potential and then loosely by DFT, which in a few left the potential's cell as it was.", "In our tests the cohesive energies of 22 transition metals missed by 0.4 eV per atom on average, and a compound carries its elements' errors in proportion.", "The formation energy leaves out zero-point energy, which matters with so much hydrogen.", "An organic compound can lie far above the hull and still keep, since its bonds change only over high barriers.", "The groups are judged by their atoms' distances, and leave out bonds to metals.", "A label such as N1 counts that element's sites, in the structure's order.", "Its gap is called direct or indirect in the zone of the magnetic cell, which is twice as large as the crystal's primitive cell and folds its bands.", "Without a U, the gap in r²SCAN+rVV10 of a compound with moments on an open d shell can be several times too narrow.", "r²SCAN+rVV10 can choose the wrong magnetic order, or give one to a crystal that really has none."], "values": {"formation_energy_eV_per_atom": -0.261, "energy_above_hull_meV_per_atom": 60, "cohesive_energy_eV_per_atom": 3.92, "band_gap_eV": 1.06, "gap_is_direct": false, "least_direct_gap_eV": 1.09, "density_g_per_cm3": 2.18, "volume_Å3_per_atom": 12.7, "magnetic_order": "antiferromagnetic", "kind_of_order_is_decided_in_this_method": true, "net_moment_μB_per_formula_unit": 0.0, "covalent_groups_of_non_metals_per_formula_unit": {"C4H12N": 2}, "dimensions_of_bonding": 3, "is_polar": false, "nearest_neighbours_Å": {"H–C": 1.09, "N–C": 1.49, "Ge–S": 2.17, "Fe–S": 2.31}, "neighbours": {"N1 and N2": "4 C at 1.49 Å", "H1, H2, H3, H4, H5 and H6": "1 C at 1.09 Å", "Fe": "4 S at 2.31 Å [FeS₄ tetrahedron, angles 104 to 122°]", "Ge": "4 S (1 at 2.17, 1 at 2.23 and 2 at 2.25 Å) [GeS₄ tetrahedron, angles 102 to 111°]", "C1 and C2": "3 H at 1.09 Å and 1 N at 1.49 Å", "S1 and S2": "2 Ge at 2.23 to 2.25 Å (106 to 107° apart)", "S3": "1 Ge at 2.17 Å and 1 Fe at 2.31 Å (Ge–S–Fe 117°)"}, "shortest_distances_of_other_pairs_Å": {"Ge–Ge": 3.6, "Fe–Ge": 3.82}, "lowest_mixture_of_other_formulas": [{"formula": "CH4", "space_group": "I-43m", "share_of_atoms": 0.423, "formation_energy_eV_per_atom": -0.258, "structure_is_from": "the Materials Project"}, {"formula": "GeS2", "space_group": "I-42d", "share_of_atoms": 0.227, "formation_energy_eV_per_atom": -0.399, "structure_is_from": "the Materials Project"}, {"formula": "NH4FeS2", "space_group": "C2/m", "share_of_atoms": 0.163, "formation_energy_eV_per_atom": -0.474, "structure_is_from": "our own calculations"}, {"formula": "(NH4)2Ge(NH3)S3·2NH3", "space_group": "P-1", "share_of_atoms": 0.106, "formation_energy_eV_per_atom": -0.414, "structure_is_by_analogy": true}, {"formula": "C", "share_of_atoms": 0.079}, {"formula": "Ge", "share_of_atoms": 0.002}], "energy_above_that_mixture_meV_per_atom": 60}, "structure": {"cell": {"a": 9.368, "c": 14.181}, "sites": [["N", "2a", 0, 0, 0], ["N", "2c", 0, 0.5, 0.25], ["H", "8g", -0.0265, 0.151, 0.1058], ["H", "8g", 0.0702, 0.8539, 0.8966], ["H", "8g", 0.0628, 0.6414, 0.1445], ["H", "8g", 0.1014, 0.6244, 0.3536], ["H", "8g", 0.0501, 0.283, 0.2343], ["H", "8g", 0.2003, 0.9001, 0.9838], ["Fe", "2b", 0, 0, 0.5], ["Ge", "8g", 0.0684, 0.6797, 0.6603], ["C", "8g", 0.0306, 0.3748, 0.1889], ["C", "8g", 0.06, 0.1146, 0.0609], ["S", "4f", 0, 0.5, 0.5653], ["S", "8g", 0.1152, 0.2461, 0.7479], ["S", "8g", 0.146, 0.1592, 0.421]], "relaxed_in": "r²SCAN+rVV10", "before_relaxation": {"source": "a calculated one from the Materials Project", "space_group": "I-4", "cell": {"a": 9.581, "c": 14.625}, "sites": [["N", "2a", 0, 0, 0], ["N", "2c", 0, 0.5, 0.25], ["H", "8g", 0.011, 0.1856, 0.0766], ["H", "8g", 0.0466, 0.8853, 0.8775], ["H", "8g", 0.0637, 0.6656, 0.1667], ["H", "8g", 0.0837, 0.5963, 0.3685], ["H", "8g", 0.0952, 0.3021, 0.2288], ["H", "8g", 0.1406, 0.8277, 0.9761], ["Fe", "2b", 0, 0, 0.5], ["Ge", "8g", 0.0658, 0.6783, 0.6603], ["C", "8g", 0.0351, 0.3785, 0.1896], ["C", "8g", 0.0806, 0.1002, 0.0603], ["S", "4f", 0, 0.5, 0.5675], ["S", "8g", 0.114, 0.2508, 0.7498], ["S", "8g", 0.1465, 0.1476, 0.4215]]}}, "notes_on_the_results": {"notes": ["DFT reaches this structure both by itself and after a learned potential has taken the relaxation's first steps. No distortion of lower symmetry was looked for, except any that an order of spins or orbitals brings, so the crystal may be unstable against one.", "Through its 4 S, Fe shares corners with 4 Ge. Through its 4 S, Ge shares corners with 1 Fe and 3 Ge (Ge–S–Ge 106 to 107°). That count leaves out N and C.", "The formation energy is relative to N₂ molecules, H₂ molecules, ferromagnetic bcc Fe, diamond Ge, graphite and orthorhombic S₈.", "The spins lie 9.4 Å or more apart and hardly couple, so they would be paramagnetic at all but the lowest temperatures."]}, "run_times": {"relaxation_and_ground_state": ["The learned potential PET-OMat, first guess at the structure, which DFT may not use (49 atoms): 18 s on 4 vCPUs (Intel Xeon).", "r²SCAN+rVV10 single point, 12 runs: from 10 s (49 atoms, 3×3×3 k-mesh, light settings) to 67 s (98 atoms, 32 k-points, spin-polarised, light settings) on 16 vCPUs (AMD EPYC), summing to 5.1 min.", "r²SCAN+rVV10 relaxation, 7 runs (spin-polarised): from 31 s (49 atoms, 4×4×4 k-mesh, 2 steps) to 66 s (49 atoms, 3×3×3 k-mesh, 9 steps) on 16 vCPUs (AMD EPYC), summing to 5.5 min.", "r²SCAN+rVV10 single point with band energies, 2 runs (98 atoms, 32 k-points, spin-polarised): 2.3 min (bands at 38 k-points) and 3.2 min (bands at 52 k-points) on 16 vCPUs (AMD EPYC).", "r²SCAN+rVV10 single point (49 atoms, 4×4×4 k-mesh, spin-polarised): 82 s on 16 vCPUs (AMD EPYC).", "Together these used 4.7 vCPU-hours."]}}